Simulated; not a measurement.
{"formula": "NdSF", "space_group": "P4/nmm", "property": "surface energy and band edges", "of": {"face": "(1 0 1)", "termination": "S, with F at 0.51 Å beneath it as cut"}, "method": {"name": "r²SCAN on a slab, with HSE06 for the band edges that are marked so", "program": "our DFT code", "known_error": "In our tests on ten faces, ionisation energies were on average 0.4 eV off in HSE06 and 0.8 in r²SCAN, and up to 1.1 and 1.7 too low (MgO), and seven faces' affinities 0.3 and 0.4 eV off on average, and up to 0.9 and 1.2; the surface energy is untested."}, "notes": ["The band edges are the crystal's own, and leave out the face's states in the gap.", "The cut breaks 12.7 Nd–S (2.92 Å) and 6.4 Nd–F (2.53 Å) bonds per nm², for the two new faces together.", "The band edges leave out the 4f levels of Nd, which may really lie in the gap and set the ionisation energy or the affinity.", "The slab is bare and stoichiometric. A learned potential (PET-OMat) chose its cut and starting positions, from which r²SCAN relaxed it, with its middle held. A reconstruction may have been missed.", "The remaining notes are on the crystal's structure and ground state.", "Nd is calculated as trivalent, with its 4f electrons held in the core, so their moment and levels are left out. Its PAW file is pslibrary's, regenerated with an added f projector that was set by agreement with VASP.", "The gap in r²SCAN is typically 20 to 30% too narrow, by our tests."], "structure": {"origin_choice": 2, "cell": {"a": 3.946, "c": 6.935}, "sites": [["Nd", "2c", 0.25, 0.25, 0.2281], ["S", "2c", 0.25, 0.25, 0.6487], ["F", "2a", 0.75, 0.25, 0]], "relaxed_in": "r²SCAN", "starting_structure": "a measured one from the Crystallography Open Database", "slab": {"atoms": 42, "thickness_A": 24.0, "surface_cell": {"a": 3.95, "b": 7.98, "gamma": 90.0}}}, "values": {"surface_energy_J_per_m2": 1.0, "ionisation_energy_eV": 6.28, "electron_affinity_eV": 4.62, "ionisation_energy_hse06_eV": 6.64, "electron_affinity_hse06_eV": 4.49, "gap_at_face_eV": 1.39, "filled_surface_states_above_valence_top_eV": 0.27, "tensile_surface_stress_averaged_over_directions_N_per_m": 2.3, "outer_atoms_move_out_from_slab_middle_A": {"S": -0.03}}, "ground_state": {"method": "r²SCAN", "program": "our DFT code", "energy_above_hull_meV_per_atom": 0, "magnetic_order_without_4f_moments": "none"}, "run_times": {"this_property": ["The learned potential PET-OMat, first guess at the structure, which DFT may not use (6 atoms): 11 s on 4 vCPUs (Intel Xeon).", "The learned potential PET-OMat, screening and relaxations of candidate slabs, 3 runs (at most 128 atoms): from 30 s (1 face) to 3.4 min (12 faces) on 16 vCPUs, summing to 4.8 min.", "Our DFT code, r²SCAN relaxation in a fixed cell, 2 runs (25 k-points, cell with vacuum): 12 s (12 atoms, 4 steps) and 14 s (18 atoms, 2 steps) on 4 vCPUs (AMD EPYC).", "Our DFT code, r²SCAN relaxation in a fixed cell, 6 runs (cell with vacuum): from 13 s (24 atoms, 15 k-points, 7 steps) to 83 s (72 atoms, 10 k-points, 7 steps) on 16 vCPUs (AMD EPYC), summing to 3.5 min.", "Our DFT code, r²SCAN single point, 11 runs: from 6 s (6 atoms, 144 k-points) to 35 s (48 atoms, 4 k-points, cell with vacuum) on 4 vCPUs (AMD EPYC), summing to 2.9 min.", "Our DFT code, r²SCAN single point, 5 runs (cell with vacuum): from 13 s (36 atoms, 18 k-points) to 46 s (72 atoms, 12 k-points) on 16 vCPUs (AMD EPYC), summing to 2.1 min.", "Our DFT code, r²SCAN single point with band energies, 4 runs (cell with vacuum): from 12 s (18 atoms, 36 k-points, bands at 23 k-points) to 98 s (72 atoms, 12 k-points, bands at 21 k-points) on 16 vCPUs (AMD EPYC), summing to 3.0 min.", "Our DFT code, r²SCAN single point with band energies, 2 runs (6 atoms, bands at 1 k-point): 5 s (108 k-points) and 5 s (64 k-points) on 4 vCPUs (AMD EPYC).", "Our DFT code, HSE06 single point with band energies (6 atoms, 108 k-points, bands at 2 k-points): 23 s on 16 vCPUs (AMD EPYC).", "Our DFT code, HSE06 single point, 4 runs (cell with vacuum): from 32 s (12 atoms, 16 k-points) to 12 min (48 atoms, 4 k-points) on 16 vCPUs (AMD EPYC), summing to 22 min.", "Together these used 9.7 vCPU-hours.", "These runs were for 4 cuts of its faces together."]}}